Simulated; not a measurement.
{"formula": "Mg3(BO3)2", "space_group": "Pnnm", "property": "relaxed structure and formation energy", "method": {"name": "r²SCAN", "program": "dft", "known_error": "On oxides and halides in our tests, it missed measured formation enthalpies by 0.07 eV per atom and volumes by 1% on average. Its competing phases and elements may have used any of our builds. Put on one zero, their energies agreed within 0.13 meV per atom in nine of ten, but about one magnetic run in fifty ended in another state."}, "notes": ["A learned potential took the relaxation's first steps, and DFT finished it. No distortion of lower symmetry was looked for, except any that an order of spins or orbitals brings, so the crystal may be unstable against one.", "The hull is built from a list of measured and predicted phases of these elements, in the same method. Most of those were relaxed by a learned potential and then loosely by DFT, which in a few left the potential's cell as it was.", "A label such as Mg1 counts that element's sites, in the structure's order.", "The formation energy is relative to hcp Mg, α-rhombohedral B and O₂ molecules.", "The gap in r²SCAN is typically 20 to 30% too narrow, by our tests."], "structure": {"cell": {"a": 4.499, "b": 5.39, "c": 8.411}, "sites": [["Mg", "2a", 0, 0, 0], ["Mg", "4f", 0, 0.5, 0.1867], ["B", "4g", 0.4539, 0.2555, 0], ["O", "4g", 0.2508, 0.6793, 0], ["O", "8h", 0.2019, 0.7044, 0.3609]], "relaxed_in": "r²SCAN", "before_relaxation": {"source": "a measured one from the Crystallography Open Database", "space_group": "Pnnm", "cell": {"a": 4.497, "b": 5.398, "c": 8.416}, "sites": [["Mg", "2a", 0, 0, 0], ["Mg", "4f", 0, 0.5, 0.1872], ["B", "4g", 0.4547, 0.2546, 0], ["O", "4g", 0.2502, 0.6778, 0], ["O", "8h", 0.2029, 0.7045, 0.3613]]}}, "values": {"formation_energy_eV_per_atom": -2.884, "energy_above_hull_meV_per_atom": 0, "cohesive_energy_eV_per_atom": 6.03, "band_gap_eV": 6.19, "gap_is_direct": false, "least_direct_gap_eV": 6.52, "density_g_per_cm3": 3.1, "volume_Å3_per_atom": 9.27, "magnetic_order": "none", "dimensions_of_bonding": 3, "is_polar": false, "nearest_neighbours_Å": {"B–O": 1.37, "Mg–O": 2.05}, "neighbours": {"Mg1": "6 O (2 at 2.06 and 4 at 2.09 Å) [MgO₆ octahedron, angles 68 to 112°]", "Mg2": "6 O (2 at 2.05, 2 at 2.12 and 2 at 2.16 Å) [MgO₆ octahedron, angles 82 to 105°]", "B": "3 O (1 at 1.37 and 2 at 1.39 Å)", "O1": "1 B at 1.37 Å and 3 Mg (1 at 2.06 and 2 at 2.16 Å)", "O2": "1 B at 1.39 Å and 3 Mg (1 at 2.05, 1 at 2.09 and 1 at 2.12 Å)"}, "shortest_distances_of_other_pairs_Å": {"Mg–Mg": 3.12}, "lowest_mixture_of_other_formulas": [{"formula": "Mg2B2O5", "space_group": "P2_1/c", "share_of_atoms": 0.818, "formation_energy_eV_per_atom": -2.85, "structure_is_from": "the Materials Project"}, {"formula": "MgO", "space_group": "Fm-3m", "share_of_atoms": 0.182, "formation_energy_eV_per_atom": -2.973, "structure_is_from": "the Materials Project"}], "energy_above_that_mixture_meV_per_atom": -11}, "measured": ["Measured at an unlisted temperature: a = 4.497 Å, b = 5.398 Å and c = 8.416 Å (Zeitschrift für Kristallographie 166, 129, 1984; COD 9011448). The relaxed volume is 0.2% smaller. In the measured cell, the relaxed fractional coordinates put every atom within 0.01 Å of its measured place.", "The measured melting point is 1639 K, by a study of phase equilibria (Davis and Knight, Journal of the American Ceramic Society, 1945).", "The measured linear thermal expansion is 10 × 10⁻⁶/K, at 298 K, by x-ray diffraction (Firsova et al., 2019).", "The measured static permittivity is 7.2, by microwave dielectric measurement, on a polycrystal (Došler et al., Journal of the European Ceramic Society, 2010).", "Measured: density 3.099 g/cm³ (kotoite, calculated from X-ray cell).", "Measured: density 3.09 g/cm³ (kotoite, calculated from cell, X-ray).", "Measured: density 3.1 g/cm³ (kotoite, measured specific gravity).", "Measured: volume 9.29 Å³/atom (diffraction)."], "notes_on_the_results": {"notes": ["Through its 6 O, Mg1 shares edges with 4 Mg and 2 B, and corners with 4 Mg (Mg–O–Mg 114°) and 2 B. Through its 6 O, Mg2 shares edges with 3 Mg, and corners with 6 Mg (Mg–O–Mg 114 to 123°) and 6 B. Through its 3 O, B shares an edge with 1 Mg, and corners with 7 Mg.", "Learned potentials relaxed some other structures of this formula and put them higher, and DFT didn't calculate them. The nearest is in space group R-3c, and is estimated to lie about 170 meV per atom higher.", "The relaxed crystal is itself among the listed phases, one from the Materials Project, and the Materials Project or the COD lists a sample in its space group.", "No moments survive from a start with parallel spins.", "The band gap is indirect, from a point near k = (0.43, 0, 0) to Γ. The least direct gap lies at Γ. Here k is in the reciprocal axes of the conventional cell."]}, "run_times": {"relaxation_and_ground_state": ["The learned potential PET-MAD, first guess at the structure, which DFT may not use (22 atoms): 10 s on 4 vCPUs (Intel Xeon).", "r²SCAN single point, 2 runs (22 atoms): 6 s (48 k-points, spin-polarised) and 15 s (180 k-points) on 4 vCPUs (AMD EPYC).", "r²SCAN relaxation (22 atoms, 48 k-points, 6 steps): 8 s on 4 vCPUs (AMD EPYC 9R45).", "r²SCAN single point with band energies, 2 runs (22 atoms, 48 k-points): 7 s (bands at 16 k-points) and 50 s (bands at 86 k-points) on 4 vCPUs.", "Together these used 6.4 vCPU-minutes."]}}